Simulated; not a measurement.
{"reaction": "[GaH2Me]2 → 2 GaH2Me", "what": "Splitting the dimer of dihydrido(methyl)gallium, in the gas", "ligands": {"Me": "methyl"}, "about": "Each species is calculated as one uncharged molecule in vacuum, in its lowest form found, whatever its form in a real solid, liquid or vapour. Molecules are chosen to fill series, and some have never been made.", "series": ["Splitting the dimer of MH2Me, in the gas", "Splitting the dimer of GaH2Z, in the gas"], "method": {"program": "The DFT code, in Gaussian basis sets, with all electrons and scalar relativity (X2C).", "structures": "Shapes, conformers and spins were searched with the learned potential OrbMol-v2. The lowest few of each spin were then relaxed in PBE0-D3(BJ), which also gave the harmonic vibrations. That used x2c-TZVPPall on C and H, and the energies' basis on other atoms.", "energies": "Single points on those structures, each with a search for lower electronic states, in x2c-TZVPPall (quadruple zeta from K on) with added diffuse functions, and with no counterpoise correction. Open shells are unrestricted, and so is a singlet where that lowers it. Each species has the spin that is lowest in ωB97M-V, which is the main method. ωB97M(2) is a double hybrid.", "CCSD(T)": "On restricted Hartree–Fock orbitals, in x2c-TZVPPall, plus MP2's change on going to x2c-QZVPPall with added diffuse functions. Hf to Hg instead have cc-pwCVTZ-PP and cc-pwCVQZ-PP, with core potentials. The valence is correlated, with any shells just under it, and the rest is frozen. It isn't extrapolated to a complete basis.", "thermal_terms": "An ideal gas at 1 bar, of rigid rotors with PBE0-D3(BJ)'s unscaled harmonic vibrations. The entropy of modes under about 100 cm⁻¹ is damped by Grimme's formula. Only one conformer counts, so entropies and free energies of floppy molecules are rough. All the methods share these terms, and the spin–orbit shift.", "charges_and_bond_orders": "Intrinsic charges and spin populations come from the DFT code's own form of intrinsic atomic orbitals, and bond orders are Wiberg–Mayer indices in similar orbitals.", "spin_orbit_coupling": "Only degenerate radicals' first-order lowering is counted, from their PBE0 orbitals, or for a free atom from the DFT code's built-in PBE atom."}, "check_against_measurements": "This reaction counts as unchecked, as the check had too few cases like it. On 20 measured enthalpies of splitting dimers (halides of Li, Na, K, Al, Ga, In, Sn and Fe, and Al2Me6), ωB97M-V is off by a mean of 5 kJ/mol (3.1%), and passes the marks that were set beforehand.", "check_of_the_search": "Of 139 random reactions that were searched again, with 2.5 times the effort and other random starts, 0 of 263 species and 2 of 32 saddles came out over 4 kJ/mol lower. The largest fall in a barrier was 41 kJ/mol (13%). The reaction enthalpies moved by a mean of 0.1 kJ/mol (0.04%). That leaves out 1 whose repeat hadn't ended.", "products_less_reactants": {"enthalpy_at_298_K_kJ_per_mol": {"ωB97M-V": 95.1, "PBE0-D3(BJ)": 108.3, "r²SCAN-D4": 114.0, "ωB97M(2)": 102.0, "CCSD(T)": 105.4}, "agreement": "The 5 values agree on its sign. They span 19 kJ/mol, or 20% of ωB97M-V's.", "its_parts_kJ_per_mol": {"ωB97M-V electronic energy": 105.4, "spin–orbit shift": 0.0, "PBE0-D3(BJ) zero-point energy": -13.6, "heating to 298 K": 3.2}, "PBE0-D3(BJ)_entropy_at_298_K_J_per_mol_K": 174, "ωB97M-V_Gibbs_energy_at_1_bar_kJ_per_mol": {"298 K": 43, "500 K": 7, "700 K": -28}, "D3(BJ)_dispersion's_part_of_PBE0's_value_kJ_per_mol": 8.9}, "ceilings_on_the_rate": {"method": "A rough ceiling, as no path was searched: the equilibrium constant, times the rate at which the two products would rejoin if every collision of hard spheres 5 Å across did so, and at most kT/h. A barrier to rejoining, a change of spin or the need to line up makes the real rate lower, perhaps by powers of ten. It's the forward rate alone, in the high-pressure limit, so a small molecule at a reactor's pressure can be far slower, and a surface far faster. The rates aren't checked against measurements, and an error of 10 kJ/mol changes one 8-fold at 300 °C. The methods share their entropies, whose error can be tenfold too, and isn't in the spread.", "200 °C": {"log10_of_the_rate_per_s": {"ωB97M-V": 8.1, "PBE0-D3(BJ)": 6.7, "r²SCAN-D4": 6.0, "ωB97M(2)": 7.4, "CCSD(T)": 7.0}, "spread_across_methods_in_powers_of_ten": 2.1, "in_ωB97M-V": {"set_by": "the products' parting", "ΔH_kJ_per_mol": 94, "log10_of_the_prefactor_of_exp(−ΔH/RT)_per_s": 18.5}}, "300 °C": {"log10_of_the_rate_per_s": {"ωB97M-V": 9.9, "PBE0-D3(BJ)": 8.7, "r²SCAN-D4": 8.2, "ωB97M(2)": 9.3, "CCSD(T)": 9.0}, "spread_across_methods_in_powers_of_ten": 1.7, "in_ωB97M-V": {"set_by": "the products' parting", "ΔH_kJ_per_mol": 93, "log10_of_the_prefactor_of_exp(−ΔH/RT)_per_s": 18.4}}, "400 °C": {"log10_of_the_rate_per_s": {"ωB97M-V": 11.2, "PBE0-D3(BJ)": 10.1, "r²SCAN-D4": 9.7, "ωB97M(2)": 10.6, "CCSD(T)": 10.4}, "spread_across_methods_in_powers_of_ten": 1.5, "in_ωB97M-V": {"set_by": "the products' parting", "ΔH_kJ_per_mol": 92, "log10_of_the_prefactor_of_exp(−ΔH/RT)_per_s": 18.3}}}, "species": [{"species": "[GaH2Me]2", "name": "dihydrido(methyl)gallium dimer", "formula": "C2H10Ga2", "spin": "singlet", "starts_relaxed": {"by the learned potential": 64, "by DFT, until clearly higher": 3}, "in_PBE0-D3(BJ)": {"bonds_to_the_centre": [{"ligand": "H", "count": 2, "distances_Å": {"Ga–H": 1.545}, "bond_order": 0.94, "relaxed_force_constant_N_per_m": 233, "ligand's_intrinsic_charge_e": -0.14}, {"ligand": "H", "count": 2, "binds": "bridging", "distances_Å": {"Ga–H": [1.749, 1.75]}, "sum_of_those_bonds'_orders": 0.92, "ligand's_intrinsic_charge_e": -0.14}, {"ligand": "Me", "count": 2, "distances_Å": {"Ga–C": 1.949}, "bond_order": 0.93, "relaxed_force_constant_N_per_m": 242, "ligand's_intrinsic_charge_e": -0.27}], "angles_degrees": {"C–Ga–H": [109, 110, 130], "H–Ga–H": [85, 107]}, "distance_between_the_centres_Å": 2.584, "bond_order_between_the_centres": 0.39, "centre's_charge_e": {"intrinsic": 0.55, "Bader": 1.22}, "dipole_moment_D": 0.01, "highest_filled_level_eV": -8.06, "orbital_gap_eV": 7.45, "zero_point_energy_kJ_per_mol": 267.0, "entropy_at_298_K_J_per_mol_K": 384, "strongest_harmonic_infrared_bands_[cm⁻¹,km/mol]": [[443, 152], [751, 319], [1252, 213], [1318, 1081], [2009, 314]], "atoms_Å": "Ga 0.000 0.000 0.000; H -1.322 0.195 -0.777; H -0.347 -1.098 1.318; C 1.328 1.307 0.571; H 0.864 2.063 1.205; H 2.132 0.827 1.128; H 1.757 1.810 -0.297; Ga 0.471 -2.468 0.602; H 1.795 -2.650 1.379; H 0.810 -1.374 -0.718; C -0.841 -3.791 0.031; H -0.378 -4.514 -0.641; H -1.673 -3.316 -0.487; H -1.229 -4.333 0.895"}}, {"species": "GaH2Me", "name": "dihydrido(methyl)gallium", "formula": "CH5Ga", "spin": "singlet", "starts_relaxed": {"by the learned potential": 24, "by DFT, until clearly higher": 3}, "in_PBE0-D3(BJ)": {"bonds_to_the_centre": [{"ligand": "H", "count": 2, "distances_Å": {"Ga–H": 1.56}, "bond_order": 0.94, "relaxed_force_constant_N_per_m": 221, "ligand's_intrinsic_charge_e": -0.17}, {"ligand": "Me", "count": 1, "distances_Å": {"Ga–C": 1.954}, "bond_order": 0.92, "relaxed_force_constant_N_per_m": 236, "ligand's_intrinsic_charge_e": -0.3}], "angles_degrees": {"C–Ga–H": [120, 121], "H–Ga–H": [119]}, "centre's_charge_e": {"intrinsic": 0.64, "Bader": 1.22}, "dipole_moment_D": 0.7, "highest_filled_level_eV": -8.03, "orbital_gap_eV": 6.65, "zero_point_energy_kJ_per_mol": 126.7, "entropy_at_298_K_J_per_mol_K": 279, "strongest_harmonic_infrared_bands_[cm⁻¹,km/mol]": [[578, 40], [740, 98], [776, 140], [787, 70], [1959, 419]], "atoms_Å": "Ga 0.000 0.000 0.000; H -0.813 -0.386 -1.274; H -0.731 0.032 1.377; C 1.892 0.467 -0.143; H 2.393 -0.119 -0.914; H 1.971 1.519 -0.435; H 2.420 0.346 0.803"}}], "notes_on_the_results": {"remarks": ["The dimer is bridged by 2 H."]}, "run_times": ["search over shapes, conformers and spins, with the learned potential OrbMol-v2, 2 runs (7 to 14 atoms): 47 to 166 s each on 4 vCPUs (AMD EPYC).", "PBE0-D3(BJ) relaxations and vibrations, in the DFT code, 2 runs (7 to 14 atoms): 102 to 274 s each on 4 vCPUs (AMD EPYC).", "single points in four functionals, with PBE0's charges and bond orders, in the DFT code, 2 runs (7 to 14 atoms): 44 to 110 s each on 4 vCPUs (AMD EPYC).", "CCSD(T) in a triple-zeta basis, and MP2 in a quadruple-zeta one, in the DFT code (14 atoms): 69 s on 16 vCPUs (AMD EPYC).", "CCSD(T) in a triple-zeta basis, and MP2 in a quadruple-zeta one, in the DFT code (7 atoms): 10 s on 8 vCPUs (AMD EPYC)."]}